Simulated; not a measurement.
{"property": "formation energy and charge levels of a defect in a 2D semiconductor or insulator", "host": "monolayer h-BN (honeycomb)", "formula": "BN", "defect": "an adatom of Ga", "symbol": "Ga_ad", "series": ["Adatoms on monolayer h-BN, with what is put in changing", "Monolayers with Ga as an adatom, with the host changing"], "method": "Plane-wave PAW DFT in our DFT code, on a free-standing monolayer that repeats only in its plane, with no symmetry and no vibrations. r²SCAN+rVV10 made 82 rough relaxations in a cell of 50 sites at one k-point, from different sites, remade bonds, random moves and net spins, and from the lowest neutral shapes among 120 relaxations in the learned potential PET-MAD and in another. r²SCAN+rVV10 relaxed the lowest few at each charge in the main cell of 162 sites at Γ, and HSE06, which has no dispersion here, relaxed the lowest few of those, and each charge's shape at the next. r²SCAN+rVV10 also tried HSE06's lowest. rev-vdW-DF2 relaxed only r²SCAN+rVV10's lowest, or failing that HSE06's. Each of these three functionals has its own lattice, which is held. Forces were brought under 0.025 eV/Å. The charges from −2 to +2 were tried. The screened hybrid is a single point on HSE06's structure. It is r²SCAN with a share of exact exchange that follows the sheet's calculated screening, from 18% at short range to 100% at long range. Spin–orbit coupling is only in the values that name it, which are single points with any moment along the normal. Each listed charge's lowest state in the main cell was tested by our DFT code's search for lower electronic states. A charged cell is corrected to a lone defect by our own form of the dielectric-slab correction (after Komsa and others, Phys. Rev. X 4, 031044), with r²SCAN+rVV10's static polarisabilities and the far atoms' potentials.", "lab_check_and_known_error": "This kind missed its lab check for levels, sites and ionisation energies, and passed it for the type of doping. The levels were measured by tunnelling in Mo and W dichalcogenides on substrates, while these sheets are free, and are themselves uncertain by 0.1 to 0.35 eV. With spin–orbit shifts added, HSE06's one-electron levels missed 21 measured depths by 0.30 eV on average (14% of the gap, against a mark of 10%), mostly by being shallower, and ordered 87% of clearly different pairs rightly. Its charge transition levels missed 12 by 0.29 eV (15%), the screened hybrid's by 0.27 (14%), and both ordered only 55% rightly. HSE06 had the measured type of doping in 24 of 26 cases, and the site, shape or spin in 10 of 14, some of them measured on thicker crystals, and two hosts' ionisation energies missed by 3% on average. Before doubtful measurements were set aside those were 25 of 29, 10 of 15 and, for three hosts, 6%. No formation energy was checked against a measurement. In r²SCAN+rVV10, and mostly in Mo and W dichalcogenides, a cell about twice as large moved formation energies and levels by 0.02 eV on average (under 1% of the mean energy or gap), though a shallow carrier's can move by 0.2. In that functional VASP repeated 49 formation energies to 0.02 eV on average (0.7% of their mean size), and 99 levels to under 0.01 eV (0.3% of the gap). In 59 cases from across this kind, a search with three times the starts found an HSE06 state that was over 0.1 eV lower (4% of a typical gap) at 10 of 195 charges, by up to 0.85 eV, though at none in a Mo or W dichalcogenide.", "definitions": "A defect counts as named while its guests stay near their sites and no other atom leaves its own by most of a bond. Other defects of the same atoms, such as swaps, weren't searched in full. Charge transition levels are thermodynamic, between the lowest shapes and spins found at each charge, and include the weakly screened energy of charging a sheet in vacuum. Of the band gaps, only the screened hybrid's and G₀W₀'s have that energy too, so a level just beyond another method's edge (a negative depth) can be inside a free sheet's gap. The screened hybrid's depths can be a few tenths of an eV too large, as its gap is mostly wider than G₀W₀'s and lacks spin–orbit coupling. A substrate or a dielectric would narrow the gap, and make donors and acceptors shallower. A carrier spreads over the cell if its mean weight on the outer half of the atoms is over 60% of that on all. A charge that is only such a carrier isn't counted, and a method that doesn't hold a charge has no value for its levels. A defect that is positive at mid-gap acts as a donor, and one that is negative as an acceptor, while a neutral one may still be a deep trap. There two charges are given where a level lies within 0.1 eV, and a neutral defect's spread carrier counts as given up. The screening length is 2π times the in-plane polarisability. One-electron levels are Kohn–Sham eigenvalues above that method's valence band, aligned by the far atoms with no charge correction. They're among the ten bands on either side of the last filled one, less those that spread over the cell. Without spin or spin–orbit coupling each holds two electrons. HSE06's solid reservoirs have r²SCAN+rVV10's cells, which are scaled to its own minimum unless they hold layers, chains or molecules. In a limit that is rich in one of the host's elements, the monolayer sets the other's, and no further compound is considered. A method in which the monolayer is unstable against its elements has no such limits. Heights count from the bent sheet, and nearest atoms are in Å from the defect's middle, with z along the normal. Moments are Hirshfeld's. A small v is a vacancy.", "notes": ["The bottom of this sheet's conduction band is a weakly bound state near the vacuum level, so depths from it are less sure.", "Ga_ad(-1) is counted, in r²SCAN+rVV10 and the runs that start from it, with another shape. There: One Ga lies 2.52 Å from the sheet's middle plane, leaning from its nearest atom, with 1 B at 2.29 Å. The sheet bends by 0.4 Å across the cell.", "Ga_ad(-1) has another spin within 0.05 eV in HSE06, so its spin is undecided.", "Ga_ad(-1) bends or strains the whole cell, so its energy depends on the cell's size.", "At the charge +2 a relaxation of the main cell gave no result in r²SCAN+rVV10, so a state or a level may be missing.", "In r²SCAN+rVV10 the level to the charge -2 lies well inside the conduction band, and isn't listed.", "In HSE06 the charge -1 is stable over less than 0.15 eV, which is within the method's error."], "host_values": {"lattice_constants_Å": {"HSE06": [2.495], "r²SCAN+rVV10": [2.499], "rev-vdW-DF2": [2.509]}, "bonds_in_HSE06_Å": {"B–N": [1.44]}, "band_gap_eV": {"HSE06": 5.67, "screened hybrid": 7.72, "r²SCAN+rVV10": 5.21, "rev-vdW-DF2": 4.36, "r²SCAN+rVV10 with spin–orbit coupling": 5.21, "G₀W₀ from r²SCAN, on HSE06's structure": 7.34}, "valence_band_from_the_vacuum_eV": {"HSE06": -6.57, "screened hybrid": -7.85, "r²SCAN+rVV10": -6.04, "rev-vdW-DF2": -5.97, "r²SCAN+rVV10 with spin–orbit coupling": -6.04}, "static_screening_length_in_r²SCAN+rVV10_Å": 8.6, "formation_energy_eV_per_formula_unit": {"HSE06": -2.67, "r²SCAN+rVV10": -2.69, "rev-vdW-DF2": -2.55}}, "formation_energy_when_neutral_eV": {"from solid Ga (Cmce)": {"HSE06": 2.56, "r²SCAN+rVV10": 2.71, "rev-vdW-DF2": 2.35}}, "energy_released_as_the_free_neutral_atom_joins_the_sheet_eV": {"HSE06": 0.09, "r²SCAN+rVV10": 0.32, "rev-vdW-DF2": 0.31}, "charge_with_the_Fermi_level_at_mid_gap": {"HSE06": "0", "screened hybrid": "0", "r²SCAN+rVV10": "0", "rev-vdW-DF2": "0"}, "charges_stable_within_the_gap": {"HSE06": [1, 0, -1], "screened hybrid": [1, 0, -1]}, "charge_transition_levels": [{"transition": "(+1/0)", "from_the_vacuum_eV": {"HSE06": -4.18, "screened hybrid": -4.31, "r²SCAN+rVV10": -4.19, "rev-vdW-DF2": -4.25, "r²SCAN+rVV10 with spin–orbit coupling": -4.2}, "above_the_valence_band_eV": {"HSE06": 2.39, "screened hybrid": 3.53, "r²SCAN+rVV10": 1.85, "rev-vdW-DF2": 1.72, "r²SCAN+rVV10 with spin–orbit coupling": 1.85}, "below_the_conduction_band_eV": {"HSE06": 3.28, "screened hybrid": 4.19, "r²SCAN+rVV10": 3.36, "rev-vdW-DF2": 2.64, "r²SCAN+rVV10 with spin–orbit coupling": 3.36}}, {"transition": "(0/-1)", "caution": "Some of these results are doubtful; see the notes after them.", "from_the_vacuum_eV": {"HSE06": -1.04, "screened hybrid": -0.95, "r²SCAN+rVV10": -1.12, "rev-vdW-DF2": -1.43, "r²SCAN+rVV10 with spin–orbit coupling": -1.06}, "above_the_valence_band_eV": {"HSE06": 5.53, "screened hybrid": 6.89, "r²SCAN+rVV10": 4.92, "rev-vdW-DF2": 4.54, "r²SCAN+rVV10 with spin–orbit coupling": 4.98}, "below_the_conduction_band_eV": {"HSE06": 0.14, "screened hybrid": 0.83, "r²SCAN+rVV10": 0.29, "rev-vdW-DF2": -0.18, "r²SCAN+rVV10 with spin–orbit coupling": 0.23}, "notes_on_the_results": {"caution": ["At the charge -1, r²SCAN+rVV10 has another shape or spin than HSE06, and rev-vdW-DF2 starts from that."]}}], "agreement_of_the_methods": "HSE06, r²SCAN+rVV10 and rev-vdW-DF2 agree on the sign of the formation energy from the elements, and span 0.36 eV, or 13% of the largest. HSE06, screened hybrid, r²SCAN+rVV10 and rev-vdW-DF2 agree on its charge at mid-gap. From the vacuum, the 4 functionals' (+1/0) levels span 0.13 eV, or 2% of HSE06's gap. From the vacuum, the 4 functionals' (0/-1) levels span 0.48 eV, or 8% of HSE06's gap.", "states": [{"charge": 1, "method": "HSE06", "net_spin_μB": 0, "structure": "One Ga lies 2.28 Å from the sheet's middle plane, in a hollow, with 3 N at 2.64 Å and 3 B at 2.73 Å. The sheet bends by 0.2 Å across the cell.", "Bader_charges_e": ["Ga +0.77"], "one_electron_levels_in_the_gap_eV": {"HSE06": ["3.35 (×2): empty, 72% on Ga, 16% on N, 11% on B", "4.24: empty, 66% on Ga, 17% on B, 17% on N", "5.35 (×2): empty, 67% on B, 26% on N, 7% on Ga", "5.54: empty, 51% on B, 42% on N, 6% on Ga"], "r²SCAN+rVV10 with spin–orbit coupling": ["2.66 (×2): empty", "2.75 (×2): empty", "3.79 (×2): empty", "4.62 (×4): empty", "4.98 (×2): empty", "5.03 (×4): empty"]}, "charge_correction_eV": 0.96, "nearest_atoms": ["Ga 0.00 0.00 2.42", "N 1.24 0.72 0.20", "N -0.01 -1.43 0.20", "N -1.25 0.72 0.20", "B 1.26 -0.73 0.12", "B -1.27 -0.73 0.12", "B -0.01 1.47 0.12"]}, {"charge": 0, "method": "HSE06", "net_spin_μB": 1, "structure": "One Ga lies 2.99 Å from the sheet's middle plane, with 1 N at 2.96 Å and 2 B at 3.24 and 3.26 Å. No covalent bond's length joins the Ga to the sheet.", "largest_moments_μB": ["Ga 0.83"], "Bader_charges_e": ["Ga +0.05"], "one_electron_levels_in_the_gap_eV": {"HSE06": ["3.39: up, filled, 84% on Ga, 8% on B, 8% on N", "4.51: up, empty, 81% on Ga, 10% on N, 9% on B", "4.97: up, empty, 79% on Ga, 12% on N, 9% on B", "4.77: down, empty, 79% on Ga, 11% on B, 11% on N", "5.26: down, empty, 76% on Ga, 13% on N, 11% on B", "5.30: down, empty, 68% on Ga, 18% on B, 15% on N"], "r²SCAN+rVV10 with spin–orbit coupling": ["3.09: filled", "3.76: empty", "4.03: empty", "4.58: empty", "4.72: empty", "4.94: empty"]}, "nearest_atoms": ["Ga 0.00 0.00 3.06", "N 0.00 -0.39 0.13", "B -1.26 0.33 0.09", "B 1.26 0.33 0.07", "B 0.00 -1.84 0.08"]}, {"charge": -1, "method": "HSE06", "net_spin_μB": 0, "structure": "One Ga lies 2.72 Å from the sheet's middle plane, in line with a site of B along the normal, with 1 B at 2.26 Å. The sheet bends by 0.5 Å across the cell.", "Bader_charges_e": ["Ga +0.00"], "one_electron_levels_in_the_gap_eV": {"HSE06": ["0.29: filled, 64% on N, 24% on Ga, 11% on B", "0.47 (×2): filled, 84% on N, 16% on B", "4.28: filled, 52% on Ga, 32% on B, 16% on N", "5.65 (×2): empty, 63% on Ga, 19% on B, 18% on N"], "r²SCAN+rVV10 with spin–orbit coupling": ["0.25 (×2): filled", "0.39 (×2): filled", "0.45 (×2): filled", "4.24 (×2): filled", "4.93 (×2): empty"]}, "charge_correction_eV": 1.02, "nearest_atoms": ["Ga 0.00 0.00 3.21", "B 0.01 0.00 0.95", "N -1.25 -0.74 0.49", "N 0.01 1.46 0.49", "N 1.28 -0.74 0.49"], "next_states_found": [{"higher_by_eV": {"HSE06": 0.04}, "net_spin_μB": 2, "structure": "One Ga lies 2.95 Å from the sheet's middle plane, in line with a site of N along the normal, with 1 N at 2.91 Å and 3 B at 3.25 Å. No covalent bond's length joins the Ga to the sheet."}]}], "run_times": ["r²SCAN+rVV10 single point in our DFT code (50 atoms): 9 s on 4 vCPUs (AMD EPYC).", "r²SCAN+rVV10 rough relaxations of the search, up to eight in turn, in our DFT code, 17 runs (51 atoms): 84 to 8,956 s each on 4 vCPUs (AMD EPYC 9755).", "relaxations with a learned potential, and not DFT (51 atoms): 6 s on one shared H100.", "relaxations with the learned potential PET-MAD, and not DFT (51 atoms): 119 s on 16 vCPUs (AMD EPYC).", "r²SCAN+rVV10 single point in our DFT code, 5 runs (162 to 163 atoms): 28 to 208 s each on 16 vCPUs (AMD EPYC, AMD EPYC 9755, Intel Xeon 6975P-C).", "r²SCAN+rVV10 relaxation in our DFT code, 10 runs (163 atoms): 109 to 5,130 s each on 16 vCPUs (AMD EPYC 9755, Intel Xeon 6975P-C, Intel Xeon Platinum 8375C).", "HSE06 single point in our DFT code (162 atoms): 16 s on one H200.", "HSE06 relaxation in our DFT code, 9 runs (163 atoms): 18 to 71 s each on one H100.", "HSE06 search for a lower electronic state in our DFT code, 4 runs (163 atoms): 31 to 53 s each on one H100.", "r²SCAN+rVV10 search for a lower electronic state in our DFT code, 4 runs (163 atoms): 168 to 2,272 s each on 16 vCPUs (AMD EPYC 9755, Intel Xeon 6975P-C, Intel Xeon Platinum 8375C).", "screened hybrid single point in our DFT code (162 atoms): 33 s on one H200.", "screened hybrid single point with a search for a lower electronic state in our DFT code, 3 runs (163 atoms): 45 to 170 s each on one H100.", "rev-vdW-DF2 single point in our DFT code (162 atoms): 27 s on 16 vCPUs (AMD EPYC).", "rev-vdW-DF2 relaxation with a search for a lower electronic state in our DFT code, 3 runs (163 atoms): 202 to 386 s each on 16 vCPUs (AMD EPYC 9755, Intel Xeon 6975P-C).", "r²SCAN+rVV10 spin–orbit single point in our DFT code (162 atoms): 14 s on one H200.", "r²SCAN+rVV10 spin–orbit single point with a search for a lower electronic state in our DFT code, 3 runs (163 atoms): 13 to 37 s each on one H100."]}